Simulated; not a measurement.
{"formula": "Cu3V4Te8", "space_group": "R3m", "property": "relaxed structure and formation energy", "method": {"name": "r²SCAN", "program": "dft", "known_error": "On magnetic metals in our tests, it missed measured formation enthalpies by 0.08 eV per atom and volumes by 2% on average. Its competing phases and elements may have used any of our builds. Put on one zero, their energies agreed within 0.13 meV per atom in nine of ten, but about one magnetic run in fifty ended in another state."}, "notes": ["A learned potential took the relaxation's first steps, and DFT finished it. No distortion of lower symmetry was looked for, except any that an order of spins or orbitals brings, so the crystal may be unstable against one.", "The values with spin–orbit coupling rest on a further run, with no atom moved and the spins started along c. All the others leave it out.", "The hull is built from a list of measured and predicted phases of these elements, in the same method. Most of those were relaxed by a learned potential and then loosely by DFT, which in a few left the potential's cell as it was.", "In our tests the cohesive energies of 22 transition metals missed by 0.4 eV per atom on average, and a compound carries its elements' errors in proportion.", "The states at the Fermi level are averaged over about 0.1 eV.", "A label such as V1 counts that element's sites, in the structure's order.", "The formation energy is relative to fcc Cu, bcc V and trigonal Te.", "Our list of phases has no other structure of this formula, so none was compared.", "r²SCAN can give a metal moments that are too large, or that the real one lacks, and can choose the wrong order."], "structure": {"cell": {"a": 7.982, "c": 19.952}, "sites": [["Cu", "9b", 0.1643, 0.8357, 0], ["V", "3a", 0, 0, 0.8011], ["V", "9b", 0.1851, 0.8149, 0.1371], ["Te", "3a", 0, 0, 0.0619], ["Te", "3a", 0, 0, 0.5575], ["Te", "9b", 0.1672, 0.8328, 0.8735], ["Te", "9b", 0.1703, 0.8297, 0.3858]], "relaxed_in": "r²SCAN", "before_relaxation": {"source": "a guess, made by putting other elements into another crystal's structure, and relaxing or resizing it with learned potentials", "space_group": "R3m", "cell": {"a": 7.934, "c": 20.103}, "sites": [["Cu", "9b", 0.1617, 0.8383, 0], ["V", "3a", 0, 0, 0.8013], ["V", "9b", 0.1871, 0.8129, 0.1384], ["Te", "3a", 0, 0, 0.0654], ["Te", "3a", 0, 0, 0.5593], ["Te", "9b", 0.1679, 0.8321, 0.8746], ["Te", "9b", 0.1706, 0.8294, 0.3857]]}}, "values": {"formation_energy_eV_per_atom": -0.391, "energy_above_hull_meV_per_atom": 49, "cohesive_energy_eV_per_atom": 3.63, "band_gap_eV": 0.0, "states_at_fermi_level_per_eV_per_atom": 0.6, "unenhanced_sommerfeld_coefficient_mJ_per_K2_per_mol_of_atoms": 1.42, "density_g_per_cm3": 6.4, "volume_Å3_per_atom": 24.46, "magnetic_order": "ferromagnetic", "kind_of_order_is_decided_in_this_method": true, "net_moment_μB_per_formula_unit": 7.88, "formation_energy_with_spin_orbit_eV_per_atom": -0.387, "band_gap_with_spin_orbit_eV": 0.0, "states_at_fermi_level_with_spin_orbit_per_eV_per_atom": 0.57, "dimensions_of_bonding": 3, "is_polar": true, "nearest_neighbours_Å": {"Cu–Te": 2.52, "V–Te": 2.69}, "neighbours": {"Cu": "4 Te (1 at 2.52, 2 at 2.57 and 1 at 2.59 Å) and 1 V at 2.75 Å [CuTe₄ tetrahedron, angles 102 to 119°]", "V1": "6 Te (3 at 2.73 and 3 at 2.78 Å) [VTe₆ octahedron, angles 88 to 95°]", "V2": "6 Te at 2.69 to 2.97 Å and 1 Cu at 2.75 Å [VTe₆ octahedron, uneven bonds, angles 79 to 99°]", "Te1": "3 Cu at 2.59 Å and 3 V at 2.97 Å", "Te2": "3 V at 2.69 Å", "Te3": "1 Cu at 2.52 Å and 3 V (1 at 2.73 and 2 at 2.81 Å)", "Te4": "2 Cu at 2.57 Å and 3 V (1 at 2.78 and 2 at 2.79 Å)"}, "shortest_distances_of_other_pairs_Å": {"V–V": 3.55, "Cu–Cu": 3.93}, "lowest_mixture_of_other_formulas": [{"formula": "Cu3VTe4", "space_group": "P-43m", "share_of_atoms": 0.533, "formation_energy_eV_per_atom": -0.304, "structure_is_from": "the Materials Project"}, {"formula": "V3Te4", "space_group": "C2/m", "share_of_atoms": 0.467, "formation_energy_eV_per_atom": -0.595, "structure_is_from": "the Materials Project"}], "energy_above_that_mixture_meV_per_atom": 49}, "notes_on_the_results": {"notes": ["Through its 4 Te, Cu shares a face with 1 V, and corners with 4 Cu (Cu–Te–Cu 99 to 104°) and 9 V. Through its 6 Te, V1 shares edges with 6 V, and corners with 9 Cu. Through its 6 Te, V2 shares a face with 1 Cu, edges with 6 V, and corners with 6 Cu.", "The relaxed crystal is itself among the listed phases, one built by analogy with a form of Cu₃V₄S₈."]}, "run_times": {"relaxation_and_ground_state": ["The learned potential PET-OMat, first guess at the structure, which DFT may not use (15 atoms): 11 s on 4 vCPUs (AMD EPYC).", "r²SCAN single point, 3 runs (15 atoms): from 33 s (3×3×3 k-mesh, spin-polarised) to 62 s (4×4×4 k-mesh, spin-polarised, light settings) on 4 vCPUs (Intel Xeon), summing to 2.3 min.", "r²SCAN single point, 18 runs (spin-polarised): from 18 s to 4.2 min (both of those: 30 atoms, 64 k-points, light settings) on 16 vCPUs, summing to 17 min.", "r²SCAN relaxation, 2 runs (spin-polarised, 6 steps): 27 s (15 atoms, 5×5×5 k-mesh) and 76 s (30 atoms, 64 k-points) on 16 vCPUs.", "r²SCAN single point with band energies (15 atoms, 400 k-points, bands at 90 k-points, spin-polarised): 52 s on 16 vCPUs (AMD EPYC).", "r²SCAN single point with density of states (15 atoms, 4×4×4 k-mesh, 8×8×8 k-mesh for the density of states, spin-polarised): 36 s on 16 vCPUs (Intel Xeon).", "r²SCAN+SOC single point with density of states (15 atoms, 4×4×4 k-mesh, 8×8×8 k-mesh for the density of states): 2.0 min on 16 vCPUs (Intel Xeon).", "Together these used 6.1 vCPU-hours."]}}